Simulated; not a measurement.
{"material": "amorphous Ti₀.₉Al₀.₁O₁.₉₅ on Si", "family": "amorphous insulators on silicon, germanium and other cubic channels", "design": {"channel": "Si", "host": "Ti", "guest": "Al", "share": 0.1, "nitrogen": 0}, "what": "one periodic stack of amorphous Ti₀.₉Al₀.₁O₁.₉₅ and Si(001), with two interfaces", "formula": "Al4Ti36O94Si88", "method": "A stack is periodic, with two abrupt interfaces on Si(001), and has no native oxide, interlayer, hydrogen or fixed charge. The insulator has just enough extra anions to take the electrons of the faces' cut bonds. The insulator was melted and quenched between the faces by the learned potential PET-MAD, with every mass set to 25 u, under restraints that keep the channel whole, its back bonds free of anions, the anions apart and the film unpolarised. Then r²SCAN relaxed it for up to about eight steps at one k-point, with the channel's inner planes held, and lined up the two sides by the potentials at their atoms. The insulator's edges are medians over 6 cells of the glass alone, which PET-MAD quenched and r²SCAN relaxed. They are from PBE0 with 1/ε∞ of exact exchange, in one snapshot of PET-MAD's zero-point and 300 K vibrations. The channel's edges are HSE06's at r²SCAN's lattice, with the valence edge raised as spin–orbit coupling raises r²SCAN's. The code is our DFT code, but for the channel's lattice and spin–orbit shift and the glass's ε∞, which are VASP's.", "check_against_measurements": {"summary": "This method failed its check, against internal photoemission from one group on 12 channels and photoemission from seven groups on silicon. Between channels, a change in the insulator's conduction edge over the channel's valence edge was 0.68 eV off (root mean square), where 0.5 was allowed and predicting no change gives 0.70. A change of insulator was 0.69 eV off for electrons, against 0.64, and 0.87 for holes, against 0.92. Without silica, both were about twice as far off as predicting no change. Against internal photoemission, the conduction edges of insulators other than silica lay 0.5 eV too low on silicon, on average, and 0.5 eV too high on germanium. Barriers for holes were 0.7 eV too high on average, and Al₂O₃'s and HfO₂'s on silicon 0.9 to 2.3 eV too high. Nine of the alloy channels weren't compared, SiGe among them. The channel's gap, which the barrier for electrons subtracts, is unchecked, as are the density, the permittivity and the bonds.", "properties": {}}, "caveats": ["The potential feels no long-range field, and it sets where the ions near the interface end up, and so the interface's dipole. Melting eight pairs again in r²SCAN moved their mean barriers by up to 0.7 eV, and the standard errors leave that out.", "A stack has a gap if r²SCAN gives it over 0.3 eV at its one k-point. The others are averaged in, and the mean is unsound if they are the majority.", "By our own rule, a cell is partly crystallised if its cations' strongest Bragg peak is over half a perfect crystal's. Glassy ones have 0.15 to 0.4 of it, and some lie between.", "The hybrid's gaps of these glasses can miss those of real films by about 2 eV either way. Silica's is 9.9 eV against a measured 8.9 (Afanas'ev and Stesmans, 2000)."], "against_photoemission": "This very pair wasn't compared. In the check's TiO₂ on Si, the barrier for holes is 1.13 eV above one group's measured value. This design may miss by another amount.", "this_stack": {"electron_barrier_ev": 0.201, "hole_barrier_ev": 3.437, "r2scan_gap_at_one_k_point_ev": 0.424}, "mean_of_all_stacks": {"electron_barrier_ev": 0.201, "hole_barrier_ev": 3.436, "percent_with_a_gap": 50.0}, "partly_crystallised": false, "strongest_bragg_peak_of_the_cations": 0.232, "mean_atom_of_the_channel_faces": {"bonds_to_insulator_anions": 2.0, "bonds_to_insulator_cations": 0.0, "bonds_along_the_face": 0.0, "share_with_under_four_bonds": 0.0}, "largest_force_left_ev_angstrom": 0.093, "quench_ps": 14.7, "structure_from_learned_potential": {"lattice_angstrom": [[10.88, 0.0, 0.0], [0.0, 10.88, 0.0], [0.0, 0.0, 30.906]], "sites_fractional": [["Si", 0.9818, 0.9803, 0.4418], ["Si", 0.2821, 0.2763, 0.4405], ["Si", 0.9829, 0.4779, 0.4381], ["Si", 0.2829, 0.7753, 0.4402], ["Si", 0.4877, 0.9823, 0.4434], ["Si", 0.783, 0.2709, 0.437], ["Si", 0.4882, 0.4866, 0.4424], ["Si", 0.7719, 0.7718, 0.4347], ["Si", 0.1314, 0.3744, 0.3966], ["Si", 0.3823, 0.1263, 0.3983], ["Si", 0.1311, 0.8773, 0.3987], ["Si", 0.383, 0.6281, 0.3968], ["Si", 0.63, 0.3777, 0.3977], ["Si", 0.8874, 0.1271, 0.395], ["Si", 0.6243, 0.8792, 0.3953], ["Si", 0.8804, 0.6246, 0.3948], ["Si", 0.0073, 0.2526, 0.3514], ["Si", 0.252, 0.0044, 0.3537], ["Si", 0.0065, 0.7527, 0.3526], ["Si", 0.2526, 0.5045, 0.353], ["Si", 0.5045, 0.2513, 0.3531], ["Si", 0.7524, 0.0047, 0.3525], ["Si", 0.503, 0.752, 0.3516], ["Si", 0.7505, 0.5022, 0.352], ["Si", 0.125, 0.125, 0.308], ["Si", 0.375, 0.375, 0.308], ["Si", 0.125, 0.625, 0.308], ["Si", 0.375, 0.875, 0.308], ["Si", 0.625, 0.125, 0.308], ["Si", 0.875, 0.375, 0.308], ["Si", 0.625, 0.625, 0.308], ["Si", 0.875, 0.875, 0.308], ["Si", 0.0, 0.0, 0.264], ["Si", 0.25, 0.25, 0.264], ["Si", 0.0, 0.5, 0.264], ["Si", 0.25, 0.75, 0.264], ["Si", 0.5, 0.0, 0.264], ["Si", 0.75, 0.25, 0.264], ["Si", 0.5, 0.5, 0.264], ["Si", 0.75, 0.75, 0.264], ["Si", 0.125, 0.375, 0.22], ["Si", 0.375, 0.125, 0.22], ["Si", 0.125, 0.875, 0.22], ["Si", 0.375, 0.625, 0.22], ["Si", 0.625, 0.375, 0.22], ["Si", 0.875, 0.125, 0.22], ["Si", 0.625, 0.875, 0.22], ["Si", 0.875, 0.625, 0.22], ["Si", 0.0, 0.25, 0.176], ["Si", 0.25, 0.0, 0.176], ["Si", 0.0, 0.75, 0.176], ["Si", 0.25, 0.5, 0.176], ["Si", 0.5, 0.25, 0.176], ["Si", 0.75, 0.0, 0.176], ["Si", 0.5, 0.75, 0.176], ["Si", 0.75, 0.5, 0.176], ["Si", 0.125, 0.125, 0.132], ["Si", 0.375, 0.375, 0.132], ["Si", 0.125, 0.625, 0.132], ["Si", 0.375, 0.875, 0.132], ["Si", 0.625, 0.125, 0.132], ["Si", 0.875, 0.375, 0.132], ["Si", 0.625, 0.625, 0.132], ["Si", 0.875, 0.875, 0.132], ["Si", 0.9961, 0.0033, 0.0874], ["Si", 0.2509, 0.2498, 0.0875], ["Si", 0.9974, 0.5033, 0.0865], ["Si", 0.2462, 0.7518, 0.0881], ["Si", 0.4988, 0.0028, 0.086], ["Si", 0.7478, 0.2522, 0.0873], ["Si", 0.4979, 0.5006, 0.0911], ["Si", 0.7481, 0.753, 0.0874], ["Si", 0.1281, 0.38, 0.0445], ["Si", 0.3744, 0.1264, 0.0404], ["Si", 0.1172, 0.8712, 0.0437], ["Si", 0.3734, 0.6222, 0.0484], ["Si", 0.6172, 0.3788, 0.0464], ["Si", 0.8743, 0.134, 0.0422], ["Si", 0.6266, 0.8805, 0.0421], ["Si", 0.8683, 0.6262, 0.0418], ["Si", 0.0246, 0.2404, 0.9999], ["Si", 0.2192, 0.018, 0.002], ["Si", 0.9678, 0.7741, 0.9982], ["Si", 0.2691, 0.4895, 0.0009], ["Si", 0.477, 0.2825, 0.9995], ["Si", 0.7694, 0.9927, 0.998], ["Si", 0.513, 0.7273, 0.0059], ["Si", 0.7152, 0.5212, 0.0014], ["O", 0.9799, 0.7732, 0.5095], ["Ti", 0.0023, 0.7942, 0.7069], ["Ti", 0.7301, 0.7126, 0.6003], ["O", 0.2751, 0.9388, 0.6351], ["O", 0.8753, 0.8899, 0.9838], ["O", 0.9439, 0.8305, 0.7691], ["O", 0.6858, 0.1833, 0.5663], ["O", 0.1894, 0.8381, 0.8082], ["O", 0.0433, 0.5339, 0.4817], ["O", 0.2602, 0.3586, 0.711], ["O", 0.546, 0.0302, 0.4887], ["O", 0.6116, 0.0217, 0.8609], ["O", 0.7288, 0.6034, 0.7443], ["O", 0.5065, 0.4849, 0.7447], ["O", 0.4181, 0.7274, 0.7941], ["O", 0.9998, 0.0511, 0.5847], ["Ti", 0.402, 0.8878, 0.9251], ["O", 0.7213, 0.7163, 0.4796], ["O", 0.0513, 0.4917, 0.884], ["Ti", 0.4955, 0.0767, 0.7208], ["O", 0.1089, 0.7501, 0.657], ["O", 0.5222, 0.0705, 0.6087], ["O", 0.2332, 0.7151, 0.4849], ["Al", 0.1678, 0.0008, 0.9018], ["O", 0.1555, 0.4651, 0.6489], ["Ti", 0.5346, 0.1223, 0.818], ["Ti", 0.662, 0.1714, 0.6241], ["O", 0.6241, 0.0766, 0.6833], ["O", 0.7224, 0.2438, 0.8906], ["O", 0.9498, 0.2651, 0.8633], ["O", 0.8652, 0.8859, 0.4428], ["Al", 0.1978, 0.5382, 0.9042], ["O", 0.9419, 0.9189, 0.6748], ["Ti", 0.6827, 0.0887, 0.5187], ["O", 0.4272, 0.7732, 0.9665], ["O", 0.2567, 0.0648, 0.5635], ["Ti", 0.1981, 0.5389, 0.7046], ["Ti", 0.3695, 0.11, 0.6139], ["O", 0.373, 0.9461, 0.7214], ["O", 0.7085, 0.8329, 0.6472], ["Ti", 0.9508, 0.9246, 0.5403], ["O", 0.0052, 0.2992, 0.9523], ["O", 0.2127, 0.5584, 0.9596], ["O", 0.371, 0.384, 0.9868], ["Ti", 0.9746, 0.1714, 0.6314], ["O", 0.7238, 0.0587, 0.9539], ["Ti", 0.8843, 0.5523, 0.7365], ["O", 0.8797, 0.377, 0.4531], ["Ti", 0.245, 0.9857, 0.7712], ["O", 0.5929, 0.0168, 0.7702], ["O", 0.4867, 0.8051, 0.8776], ["O", 0.6983, 0.8199, 0.8143], ["Ti", 0.4035, 0.3477, 0.8717], ["O", 0.1898, 0.127, 0.7376], ["O", 0.3838, 0.8785, 0.4549], ["O", 0.699, 0.5928, 0.6463], ["O", 0.4931, 0.0108, 0.9382], ["Ti", 0.8274, 0.1923, 0.8297], ["O", 0.103, 0.8479, 0.5755], ["Al", 0.1517, 0.9905, 0.5987], ["O", 0.9962, 0.7276, 0.9486], ["O", 0.1557, 0.8795, 0.7236], ["Ti", 0.026, 0.8841, 0.8159], ["O", 0.8787, 0.6882, 0.6946], ["Ti", 0.7762, 0.9633, 0.6794], ["Ti", 0.9842, 0.1332, 0.747], ["O", 0.2681, 0.6479, 0.8712], ["O", 0.8561, 0.4309, 0.6962], ["O", 0.3665, 0.2584, 0.5828], ["Ti", 0.2732, 0.8449, 0.6846], ["O", 0.0752, 0.032, 0.793], ["O", 0.7825, 0.5046, 0.8692], ["Ti", 0.2405, 0.2293, 0.5466], ["O", 0.739, 0.1958, 0.4793], ["O", 0.7569, 0.8285, 0.902], ["O", 0.6805, 0.3307, 0.6382], ["O", 0.5349, 0.5369, 0.4887], ["Ti", 0.0651, 0.4512, 0.6022], ["O", 0.88, 0.7917, 0.5883], ["Ti", 0.0759, 0.2974, 0.898], ["O", 0.9533, 0.7276, 0.854], ["Ti", 0.7486, 0.9344, 0.7785], ["O", 0.5488, 0.2481, 0.955], ["O", 0.9332, 0.5612, 0.618], ["O", 0.8468, 0.0267, 0.8217], ["O", 0.1589, 0.1566, 0.8959], ["O", 0.0162, 0.2066, 0.6914], ["O", 0.6062, 0.7524, 0.5638], ["Ti", 0.9186, 0.8135, 0.9044], ["O", 0.9176, 0.2442, 0.781], ["Al", 0.6378, 0.8583, 0.8646], ["O", 0.7274, 0.8582, 0.7253], ["O", 0.1246, 0.3377, 0.5628], ["Ti", 0.428, 0.6368, 0.7448], ["O", 0.2425, 0.9619, 0.9531], ["O", 0.3694, 0.1531, 0.6736], ["O", 0.0261, 0.9347, 0.8842], ["Ti", 0.2075, 0.211, 0.6886], ["O", 0.2416, 0.2266, 0.4875], ["O", 0.8166, 0.1036, 0.6398], ["Ti", 0.333, 0.7716, 0.8425], ["O", 0.2517, 0.3841, 0.8961], ["O", 0.3822, 0.3837, 0.4514], ["O", 0.307, 0.6743, 0.6957], ["Ti", 0.3888, 0.3771, 0.7568], ["Ti", 0.8022, 0.4497, 0.6425], ["O", 0.5281, 0.721, 0.7071], ["O", 0.6654, 0.2215, 0.8108], ["Ti", 0.6398, 0.636, 0.5217], ["Ti", 0.6883, 0.703, 0.6979], ["O", 0.4684, 0.1939, 0.8722], ["O", 0.0629, 0.6022, 0.7267], ["O", 0.1161, 0.1226, 0.9925], ["O", 0.1131, 0.6017, 0.5702], ["O", 0.0148, 0.0106, 0.4921], ["Ti", 0.691, 0.4064, 0.9036], ["O", 0.2877, 0.5309, 0.7574], ["O", 0.7496, 0.4504, 0.9572], ["O", 0.3768, 0.3631, 0.8152], ["O", 0.846, 0.0509, 0.734], ["O", 0.466, 0.2163, 0.7512], ["Ti", 0.0965, 0.6633, 0.5129], ["Ti", 0.0275, 0.7197, 0.6065], ["O", 0.6164, 0.6294, 0.9885], ["O", 0.7429, 0.5719, 0.5594], ["O", 0.3631, 0.0428, 0.8031], ["O", 0.932, 0.5156, 0.7933], ["O", 0.9336, 0.3277, 0.6165], ["O", 0.7921, 0.9694, 0.5317], ["Ti", 0.6084, 0.1277, 0.9171], ["Ti", 0.929, 0.5549, 0.8485], ["O", 0.2854, 0.9117, 0.8786], ["O", 0.5312, 0.4416, 0.891], ["O", 0.155, 0.1455, 0.6328]]}, "structure_after_r2scan": {"lattice_angstrom": [[10.88, 0.0, 0.0], [0.0, 10.88, 0.0], [0.0, 0.0, 30.906]], "sites_fractional": [["Si", 0.979, 0.977, 0.4418], ["Si", 0.2797, 0.2718, 0.4391], ["Si", 0.9837, 0.4778, 0.4379], ["Si", 0.2791, 0.7744, 0.4403], ["Si", 0.4859, 0.9786, 0.4406], ["Si", 0.7843, 0.2711, 0.4376], ["Si", 0.4824, 0.4818, 0.4418], ["Si", 0.7678, 0.7717, 0.4337], ["Si", 0.1298, 0.373, 0.3965], ["Si", 0.3811, 0.1246, 0.3973], ["Si", 0.1287, 0.8761, 0.3988], ["Si", 0.3789, 0.6257, 0.3975], ["Si", 0.6286, 0.3755, 0.3987], ["Si", 0.8868, 0.127, 0.3957], ["Si", 0.6227, 0.8769, 0.3935], ["Si", 0.8791, 0.6239, 0.3955], ["Si", 0.006, 0.2516, 0.3511], ["Si", 0.2504, 0.0025, 0.3531], ["Si", 0.0045, 0.7514, 0.3525], ["Si", 0.2512, 0.5028, 0.3527], ["Si", 0.5043, 0.2509, 0.3528], ["Si", 0.7525, 0.0044, 0.3521], ["Si", 0.4995, 0.7488, 0.3513], ["Si", 0.7494, 0.5008, 0.3524], ["Si", 0.125, 0.125, 0.308], ["Si", 0.375, 0.375, 0.308], ["Si", 0.125, 0.625, 0.308], ["Si", 0.375, 0.875, 0.308], ["Si", 0.625, 0.125, 0.308], ["Si", 0.875, 0.375, 0.308], ["Si", 0.625, 0.625, 0.308], ["Si", 0.875, 0.875, 0.308], ["Si", 0.0, 0.0, 0.264], ["Si", 0.25, 0.25, 0.264], ["Si", 0.0, 0.5, 0.264], ["Si", 0.25, 0.75, 0.264], ["Si", 0.5, 0.0, 0.264], ["Si", 0.75, 0.25, 0.264], ["Si", 0.5, 0.5, 0.264], ["Si", 0.75, 0.75, 0.264], ["Si", 0.125, 0.375, 0.22], ["Si", 0.375, 0.125, 0.22], ["Si", 0.125, 0.875, 0.22], ["Si", 0.375, 0.625, 0.22], ["Si", 0.625, 0.375, 0.22], ["Si", 0.875, 0.125, 0.22], ["Si", 0.625, 0.875, 0.22], ["Si", 0.875, 0.625, 0.22], ["Si", 0.0, 0.25, 0.176], ["Si", 0.25, 0.0, 0.176], ["Si", 0.0, 0.75, 0.176], ["Si", 0.25, 0.5, 0.176], ["Si", 0.5, 0.25, 0.176], ["Si", 0.75, 0.0, 0.176], ["Si", 0.5, 0.75, 0.176], ["Si", 0.75, 0.5, 0.176], ["Si", 0.125, 0.125, 0.132], ["Si", 0.375, 0.375, 0.132], ["Si", 0.125, 0.625, 0.132], ["Si", 0.375, 0.875, 0.132], ["Si", 0.625, 0.125, 0.132], ["Si", 0.875, 0.375, 0.132], ["Si", 0.625, 0.625, 0.132], ["Si", 0.875, 0.875, 0.132], ["Si", 0.9966, 0.0019, 0.0873], ["Si", 0.2508, 0.2487, 0.0873], ["Si", 0.9979, 0.502, 0.0866], ["Si", 0.2468, 0.7507, 0.0882], ["Si", 0.4997, 0.0013, 0.086], ["Si", 0.7487, 0.2504, 0.0875], ["Si", 0.4984, 0.4995, 0.0911], ["Si", 0.7484, 0.7516, 0.0874], ["Si", 0.1263, 0.3775, 0.044], ["Si", 0.3736, 0.1233, 0.04], ["Si", 0.1171, 0.8685, 0.0432], ["Si", 0.3721, 0.6197, 0.0484], ["Si", 0.6172, 0.3755, 0.0465], ["Si", 0.8729, 0.1303, 0.0417], ["Si", 0.6256, 0.8771, 0.0416], ["Si", 0.8669, 0.6227, 0.0415], ["Si", 0.0227, 0.2363, 0.0], ["Si", 0.2168, 0.0164, 0.0017], ["Si", 0.967, 0.7702, 0.9987], ["Si", 0.2697, 0.4849, 0.0015], ["Si", 0.476, 0.28, 0.0], ["Si", 0.7695, 0.9867, 0.9979], ["Si", 0.5125, 0.7228, 0.0061], ["Si", 0.7123, 0.518, 0.0015], ["O", 0.9597, 0.7576, 0.5065], ["Ti", 0.9928, 0.7761, 0.7067], ["Ti", 0.7204, 0.6917, 0.6003], ["O", 0.2568, 0.9255, 0.6352], ["O", 0.876, 0.8858, 0.9815], ["O", 0.9478, 0.7949, 0.7685], ["O", 0.6683, 0.1659, 0.5661], ["O", 0.1877, 0.8149, 0.8071], ["O", 0.0495, 0.5346, 0.4807], ["O", 0.2436, 0.3426, 0.7138], ["O", 0.5468, 0.028, 0.4859], ["O", 0.599, 0.0147, 0.8615], ["O", 0.7192, 0.587, 0.745], ["O", 0.4968, 0.4707, 0.7466], ["O", 0.4141, 0.7125, 0.7944], ["O", 0.0024, 0.0122, 0.5895], ["Ti", 0.3928, 0.8809, 0.9261], ["O", 0.7085, 0.7215, 0.4787], ["O", 0.0444, 0.4831, 0.8851], ["Ti", 0.4775, 0.0657, 0.7207], ["O", 0.097, 0.7349, 0.6549], ["O", 0.5, 0.0643, 0.6116], ["O", 0.2261, 0.7212, 0.486], ["Al", 0.1581, 0.9886, 0.901], ["O", 0.152, 0.4465, 0.6468], ["Ti", 0.5165, 0.1166, 0.8196], ["Ti", 0.6492, 0.1527, 0.6237], ["O", 0.6092, 0.0602, 0.6848], ["O", 0.712, 0.2364, 0.8895], ["O", 0.9362, 0.2682, 0.8616], ["O", 0.8577, 0.8884, 0.4431], ["Al", 0.1907, 0.5269, 0.9057], ["O", 0.9292, 0.9028, 0.6778], ["Ti", 0.6815, 0.0812, 0.5162], ["O", 0.4242, 0.7673, 0.9665], ["O", 0.2448, 0.0447, 0.5631], ["Ti", 0.1898, 0.5194, 0.7025], ["Ti", 0.3459, 0.1024, 0.6146], ["O", 0.3614, 0.9284, 0.722], ["O", 0.7008, 0.8153, 0.6488], ["Ti", 0.9408, 0.9039, 0.538], ["O", 0.9975, 0.2918, 0.9516], ["O", 0.2109, 0.5529, 0.9602], ["O", 0.3721, 0.3816, 0.9856], ["Ti", 0.971, 0.1439, 0.6329], ["O", 0.7212, 0.0507, 0.9533], ["Ti", 0.8744, 0.5354, 0.7375], ["O", 0.8794, 0.3787, 0.4539], ["Ti", 0.2319, 0.969, 0.7713], ["O", 0.5716, 0.006, 0.7713], ["O", 0.4796, 0.7969, 0.8782], ["O", 0.6909, 0.8128, 0.8159], ["Ti", 0.3939, 0.3391, 0.8742], ["O", 0.1735, 0.1088, 0.7404], ["O", 0.3831, 0.8758, 0.4544], ["O", 0.6924, 0.5728, 0.6463], ["O", 0.4865, 0.0037, 0.9391], ["Ti", 0.8095, 0.1926, 0.8292], ["O", 0.1016, 0.8046, 0.5677], ["Al", 0.151, 0.9418, 0.5918], ["O", 0.9943, 0.7191, 0.9491], ["O", 0.1477, 0.8591, 0.7231], ["Ti", 0.0248, 0.8467, 0.8161], ["O", 0.8689, 0.6691, 0.6947], ["Ti", 0.7628, 0.9476, 0.6805], ["Ti", 0.9697, 0.1086, 0.7508], ["O", 0.2664, 0.6305, 0.8714], ["O", 0.8475, 0.4099, 0.6986], ["O", 0.3463, 0.2443, 0.5809], ["Ti", 0.2647, 0.8274, 0.6846], ["O", 0.0585, 0.0024, 0.7942], ["O", 0.7705, 0.4919, 0.8684], ["Ti", 0.2236, 0.2086, 0.5437], ["O", 0.7451, 0.1948, 0.4808], ["O", 0.7485, 0.8199, 0.9032], ["O", 0.6708, 0.311, 0.6391], ["O", 0.5278, 0.5346, 0.4886], ["Ti", 0.056, 0.4226, 0.601], ["O", 0.8736, 0.7691, 0.5897], ["Ti", 0.0643, 0.2868, 0.8972], ["O", 0.9431, 0.7109, 0.8554], ["Ti", 0.724, 0.9316, 0.7792], ["O", 0.547, 0.2431, 0.955], ["O", 0.9242, 0.5342, 0.6191], ["O", 0.823, 0.0313, 0.821], ["O", 0.1427, 0.1436, 0.8927], ["O", 0.0016, 0.169, 0.6924], ["O", 0.5951, 0.7395, 0.5656], ["Ti", 0.9106, 0.8033, 0.9063], ["O", 0.9073, 0.2321, 0.7793], ["Al", 0.6303, 0.8521, 0.8661], ["O", 0.7122, 0.8419, 0.7275], ["O", 0.1034, 0.3139, 0.5583], ["Ti", 0.4183, 0.6221, 0.7453], ["O", 0.2368, 0.958, 0.9523], ["O", 0.351, 0.1369, 0.6763], ["O", 0.0182, 0.9183, 0.8832], ["Ti", 0.1912, 0.1968, 0.6906], ["O", 0.2374, 0.2131, 0.4853], ["O", 0.8021, 0.0799, 0.6383], ["Ti", 0.3315, 0.7561, 0.844], ["O", 0.2408, 0.3712, 0.8979], ["O", 0.3778, 0.3787, 0.4529], ["O", 0.2967, 0.6584, 0.6948], ["Ti", 0.3763, 0.3659, 0.759], ["Ti", 0.794, 0.4266, 0.6449], ["O", 0.5179, 0.701, 0.7057], ["O", 0.6447, 0.217, 0.8103], ["Ti", 0.6315, 0.6351, 0.5199], ["Ti", 0.6794, 0.6881, 0.6985], ["O", 0.4532, 0.1839, 0.8735], ["O", 0.0536, 0.5776, 0.7237], ["O", 0.1166, 0.1221, 0.9904], ["O", 0.0955, 0.5728, 0.569], ["O", 0.0117, 0.9978, 0.4937], ["Ti", 0.6809, 0.3971, 0.9051], ["O", 0.278, 0.519, 0.757], ["O", 0.7456, 0.4456, 0.9569], ["O", 0.3674, 0.3543, 0.8172], ["O", 0.8277, 0.0325, 0.7356], ["O", 0.45, 0.2054, 0.7517], ["Ti", 0.0922, 0.6637, 0.5145], ["Ti", 0.0139, 0.6874, 0.6067], ["O", 0.6139, 0.6252, 0.987], ["O", 0.7391, 0.5681, 0.5566], ["O", 0.3483, 0.0307, 0.8034], ["O", 0.9277, 0.5037, 0.794], ["O", 0.9254, 0.3017, 0.6189], ["O", 0.7854, 0.9573, 0.5318], ["Ti", 0.603, 0.1184, 0.9185], ["Ti", 0.9197, 0.5381, 0.8496], ["O", 0.2744, 0.8948, 0.8787], ["O", 0.521, 0.4342, 0.8921], ["O", 0.1487, 0.1622, 0.6325]]}, "definitions": "The barrier for holes is the channel's valence edge less the insulator's, and that for electrons is the insulator's conduction edge less the channel's. By our own rule, the glass's valence edge passes over one filled level for every 20 anions, which in oxides usually puts it 0.2 to 0.7 eV under the highest, and with nitrogen can put it further. Its conduction edge passes over up to as many empty levels that are spread over fewer than ten atoms.", "run_times": ["r²SCAN and HSE06 on the channel's crystal in our DFT code (8 atoms): 26 s on 16 vCPUs (Intel Xeon).", "melt, quench and vibrations of the glass with PET-MAD, 6 runs (106 atoms): 2,330 to 3,290 s each on 4 vCPUs (AMD EPYC).", "r²SCAN relaxation of the glass in our DFT code, 6 runs (106 atoms): 191 to 702 s each on 16 vCPUs (AMD EPYC, Intel Xeon).", "levels of the glass in our DFT code, once with HSE06 and twice with dielectric-dependent PBE0, 6 runs (106 atoms): 245 to 395 s each on 16 vCPUs (AMD EPYC).", "melt and quench of the insulator on the channel with PET-MAD, 10 runs (222 atoms): 589 to 4,146 s each on 16 vCPUs (AMD EPYC, Intel Xeon).", "r²SCAN relaxation of the stack in our DFT code, 10 runs (222 atoms): 184 to 561 s each on 16 vCPUs (AMD EPYC, Intel Xeon)."]}